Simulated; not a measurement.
{"formula": "Zr3IrGa3", "space_group": "Cmcm", "property": "Bader charges", "method": {"name": "r²SCAN, with Bader's analysis of the density", "program": "our DFT code", "known_error": "In our tests on over 100 crystals, our DFT code's and VASP's mean charges of an element differed by 0.01 e in the median, and by about 0.3 e at most, in perchlorates, where our DFT code's match a calculation with all the electrons."}, "notes": ["Sites are numbered by element in the order of the structure's list, and are given only where an element's atoms differ by 0.05 e or more.", "A Bader charge is not an oxidation state: in a salt it's usually smaller, and in an alloy it also counts how the atoms share the space.", "Our own script averages the atoms' charges, and gives any maximum of the density on a bond between two like atoms of a non-metal or metalloid to those atoms.", "Electrons between the atoms, as in an electride, count as an atom's unless the density has a maximum there.", "The values leave out spin–orbit coupling."], "values": {"mean_charges_e": {"Zr": 1.42, "Ir": -1.74, "Ga": -0.84}, "charges_of_unlike_sites_e": {"Zr1": 1.36, "Zr2": 1.46, "Ga1": -1.19, "Ga2": -0.67}, "mean_basin_volumes_Å3": {"Zr": 15.7, "Ir": 24.4, "Ga": 18.5}}, "structure": {"cell": {"a": 3.767, "b": 10.172, "c": 13.24}, "sites": [["Zr", "4c", 0, 0.0074, 0.25], ["Zr", "8f", 0, 0.3092, 0.0969], ["Ir", "4a", 0, 0, 0], ["Ga", "4c", 0, 0.7385, 0.25], ["Ga", "8f", 0, 0.4097, 0.6028]], "relaxed_in": "r²SCAN", "starting_structure": "a calculated one from the Alexandria database"}, "ground_state": {"method": "r²SCAN", "program": "our DFT code", "energy_above_hull_meV_per_atom": 68, "magnetic_order": "none"}, "run_times": {"this_property": ["Our DFT code, r²SCAN single point with Bader charges (14 atoms, 450 k-points): 21 s on 16 vCPUs (AMD EPYC)."]}}